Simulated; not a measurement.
{"formula": "Ag2Ga2TeSe3", "space_group": "C2", "property": "surface energy and band edges", "of": {"face": "(1 1 0)", "terminations": ["Ag, with Se at 0.60 Å beneath it as cut", "Te, with Ga at 0.59 Å beneath it as cut"]}, "method": {"name": "r²SCAN+rVV10 on a slab, with HSE06 for the band edges that are marked so", "program": "dft", "known_error": "In our tests on ten faces, ionisation energies were on average 0.4 eV off in HSE06 and 0.8 in r²SCAN, and up to 1.1 and 1.7 too low (MgO), and seven faces' affinities 0.3 and 0.4 eV off on average, and up to 0.9 and 1.2; the surface energy is untested."}, "notes": ["The cut breaks 5.1 Ag–Te (2.76 Å), 2.6 Ag–Se (2.65 Å) and 2.6 Ga–Se (2.43 Å) bonds per nm², for the two new faces together.", "The slab's two sides differ, so its energy and stress are their means, and any pair of numbers is in the order of the terminations.", "The slab is bare and stoichiometric. A learned potential (PET-OMat) chose its cut and starting positions, from which r²SCAN+rVV10 relaxed it, with its middle held. A reconstruction may have been missed.", "The values leave out spin–orbit coupling.", "The remaining notes are on the crystal's structure and ground state.", "r²SCAN+rVV10 puts Cu's and Ag's filled d levels too high, so such a compound's gap is typically 0.6 to 1.1 eV too narrow, and can close."], "caution": "Some of these results are doubtful; see the notes after them.", "structure": {"cell": {"a": 12.629, "b": 6.01, "c": 6.144, "beta": 117.71}, "sites": [["Ag", "4c", 0.1343, 0, 0.8754], ["Ga", "4c", 0.1276, 0.4748, 0.3867], ["Te", "2a", 0, 0.7146, 0], ["Se", "2b", 0, 0.2561, 0.5], ["Se", "4c", 0.251, 0.2306, 0.286]], "relaxed_in": "r²SCAN+rVV10", "starting_structure": "a calculated one from the Materials Project", "slab": {"atoms": 32, "thickness_A": 21.2, "surface_cell": {"a": 6.14, "b": 6.99, "gamma": 114.8}}}, "values": {"mean_surface_energy_J_per_m2": 0.47, "ionisation_energy_eV": [5.51, 5.39], "electron_affinity_eV": [4.69, 4.57], "ionisation_energy_hse06_eV": [5.8, 5.72], "electron_affinity_hse06_eV": [4.44, 4.35], "mean_tensile_surface_stress_averaged_over_directions_N_per_m": 0.3, "outer_atoms_move_out_from_slab_middle_A": [{"Ag": -0.95}, {"Te": -0.02}]}, "ground_state": {"method": "r²SCAN+rVV10", "program": "dft", "energy_above_hull_meV_per_atom": 12, "magnetic_order": "none"}, "notes_on_the_results": {"notes": ["Relaxing forms new Ag–Ag bonds of 2.88 Å.", "It moves Ag atoms by up to 1.1 Å, so the values are of a face that has rearranged, and may no longer end as it was cut.", "Another cut of this face gives 0.49 J/m², as the mean of its two sides."]}, "run_times": {"this_property": ["The learned potential PET-OMat, first guess at the structure, which DFT may not use (8 atoms): 25 s on 4 vCPUs (Intel Xeon).", "The learned potential PET-OMat, screening and relaxations of candidate slabs, 3 runs (at most 128 atoms): from 47 s (1 face) to 3.8 min (15 faces) on 16 vCPUs (Intel Xeon), summing to 5.8 min.", "r²SCAN+rVV10 single point, 13 runs (cell with vacuum): from 18 s (24 atoms, 9 k-points) to 2.0 min (32 atoms, 25 k-points) on 16 vCPUs (Intel Xeon), summing to 14 min.", "r²SCAN+rVV10 single point, 6 runs: from 16 s (8 atoms, 175 k-points) to 3.1 min (24 atoms, 20 k-points, cell with vacuum) on 4 vCPUs (Intel Xeon), summing to 9.2 min.", "r²SCAN+rVV10 relaxation in a fixed cell (24 atoms, 16 k-points, cell with vacuum, 6 steps): 5 s on one H100 GPU.", "r²SCAN+rVV10 relaxation in a fixed cell, 6 runs (16 k-points, cell with vacuum): from 57 s (24 atoms, 5 steps) to 2.4 min (32 atoms, 5 steps) on 16 vCPUs, summing to 9.2 min.", "r²SCAN+rVV10 relaxation in a fixed cell (24 atoms, 16 k-points, cell with vacuum, 5 steps): 2.0 min on 4 vCPUs (Intel Xeon 6975P-C).", "r²SCAN+rVV10 single point with band energies, 4 runs (32 atoms, bands at 20 k-points, cell with vacuum): from 78 s (20 k-points) to 1.9 min (25 k-points) on 16 vCPUs (Intel Xeon), summing to 6.7 min.", "r²SCAN+rVV10 single point with band energies, 2 runs (8 atoms, bands at 1 k-point): 21 s (75 k-points) and 27 s (5×5×5 k-mesh) on 4 vCPUs (Intel Xeon).", "HSE06 single point with band energies (8 atoms, 75 k-points, bands at 2 k-points): 36 s on 16 vCPUs (AMD EPYC).", "HSE06 single point, 4 runs (24 atoms, 9 k-points, cell with vacuum): 74 s to 3.4 min each on 16 vCPUs (Intel Xeon), summing to 9.0 min.", "Together these used 13 vCPU-hours and 5 s of an H100.", "These runs were for 4 cuts of its faces together."]}}